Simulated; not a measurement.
{"formula": "Ti3ZnAl2", "space_group": "Cmmm", "property": "altermagnetism and spin splitting", "method": {"name": "r²SCAN", "program": "our DFT code", "known_error": "Its classing of a given order agreed with a second analysis for all 137 antiferromagnets in our tests, so it is as sure as the calculated order and structure."}, "notes": ["In the calculated order, spins are parallel out to 3.94 Å, and opposed in all of the Ti1–Ti1 pairs at 4.14 Å and in all of the Ti2–Ti2 pairs at 4.14 Å. An element's sites are numbered as they come in the structure. The real crystal's pattern can be another.", "The remaining notes are on the crystal's structure and ground state.", "r²SCAN can give a metal moments that are too large, or that the real one lacks, and can choose the wrong order."], "values": {"is_altermagnet": false, "largest_spin_moment_within_a_sphere_μB": 0.86}, "structure": {"cell": {"a": 3.931, "b": 11.793, "c": 4.136}, "sites": [["Ti", "2a", 0, 0, 0], ["Ti", "4i", 0, 0.3337, 0], ["Zn", "2c", 0.5, 0, 0.5], ["Al", "4j", 0, 0.1645, 0.5]], "relaxed_in": "r²SCAN", "starting_structure": "a calculated one from the Alexandria database"}, "ground_state": {"method": "r²SCAN", "program": "our DFT code", "energy_above_hull_meV_per_atom": 0, "magnetic_order": "antiferromagnetic"}, "repeats": [{"of": "an analysis of altermagnetism", "report": ["VASP calculated it again in r²SCAN, from its magnetic order and with no atom moved. The largest moment in an atom's sphere is 0.87 μB, where it was 0.86.", "Spin symmetry: it isn't an altermagnet, since a translation takes one spin's atoms to the other's, which makes the two spins' bands the same at every k-point. None of the orders that the ground state searched is one.", "VASP made no search of its own for magnetic orders."], "run_times": {"this_calculation": ["VASP, r²SCAN single point (12 atoms, 45 k-points, spin-polarised, light settings): 5.2 min on 4 vCPUs (AMD EPYC).", "VASP, r²SCAN single point (12 atoms, 240 k-points, spin-polarised): 8.9 min on 16 vCPUs (AMD EPYC).", "Together these used 2.7 vCPU-hours."]}}], "notes_on_the_results": {"notes": ["It isn't an altermagnet, since a translation takes one spin's atoms to the other's, which makes the two spins' bands the same at every k-point. None of the orders that were searched is one."]}}